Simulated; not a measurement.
{"formula": "Be2SiO4", "space_group": "R-3", "property": "relaxed structure and ground state", "method": {"name": "PBEsol", "program": "dft", "in_general": "The crystal is relaxed with density functional theory in a plane-wave PAW code, using PBEsol, a GGA functional, with spin. DFT starts from a learned potential's guess (PET-MAD or PET-OMat) where that lies near the starting structure, and from the starting structure too where the guess goes far. A few collinear magnetic orders are tried wherever a moment survives, and the relaxation keeps the starting symmetry unless such an order lowers it. All this is at 0 K, for perfectly ordered crystals, without zero-point energy, spin–orbit coupling, a Hubbard U or long-range dispersion forces."}, "structure": {"cell": {"a": 12.489, "c": 8.25}, "sites": [["Be", "18f", 0.0161, 0.2101, 0.4156], ["Be", "18f", 0.0179, 0.212, 0.0844], ["Si", "18f", 0.0164, 0.212, 0.75], ["O", "18f", 0.0005, 0.6677, 0.5834], ["O", "18f", 0.0872, 0.2089, 0.5841], ["O", "18f", 0.088, 0.2094, 0.2497], ["O", "18f", 0.0884, 0.2102, 0.9158]], "relaxed_in": "PBEsol", "starting_structure": "a measured one from the Crystallography Open Database", "before_relaxation": {"space_group": "R-3", "cell": {"a": 12.472, "c": 8.251}, "sites": [["Be", "18f", 0.0159, 0.2102, 0.4156], ["Be", "18f", 0.0178, 0.2119, 0.0846], ["Si", "18f", 0.016, 0.2116, 0.7499], ["O", "18f", 0.0001, 0.6672, 0.5834], ["O", "18f", 0.0866, 0.2089, 0.5849], ["O", "18f", 0.0885, 0.2097, 0.2497], ["O", "18f", 0.0878, 0.2101, 0.915]]}}, "values": {"volume_Å3_per_atom": 8.84, "density_g_per_cm3": 2.95, "formation_energy_eV_per_atom": -2.843, "band_gap_eV": 5.83, "least_direct_gap_eV": 5.88, "magnetic_order": "none"}, "measured": ["Measured at an unlisted temperature: a = 12.472 Å and c = 8.251 Å (Downs and Gibbs, American Mineralogist 72, 769, 1987; COD 9001088). The relaxed volume is 0.3% larger. In the measured cell, the relaxed fractional coordinates put every atom within 0.01 Å of its measured place."], "notes_on_the_results": {"notes": ["Relaxed Be₂SiO₄: space group R-3, 42 atoms in the primitive cell, 8.84 Å³ per atom, 2.95 g/cm³", "Neighbours: Be1 and Be2 have 4 O at 1.63 to 1.65 Å [BeO₄ tetrahedron, angles 108 to 114°]. Si has 4 O at 1.64 Å [SiO₄ tetrahedron]. O1, O2, O3 and O4 have 1 Si at 1.64 Å and 2 Be at 1.63 to 1.65 Å. The shortest Be–Be distance is 2.73 Å, Be–Si 2.76 Å and Si–Si 3.71 Å.", "Formation energy: −2.843 eV per atom, from hcp Be (space group P6_3/mmc), Si (space group Fd-3m) and O₂ molecules.", "Magnetism: no moments survive from a start with parallel spins.", "Band gap (PBEsol): 5.83 eV, indirect, from a point near k = (0, 0, 0.39) to Γ. At their nearest, the two edges' k-points lie 0.30 Å⁻¹ apart. The least direct gap is 5.88 eV, at Γ. Here k is in the reciprocal axes of the conventional cell."]}, "run_times": {"this_calculation": ["The learned potential PET-MAD, first guess at the structure, which DFT may not use (42 atoms): 22 s on 4 vCPUs (AMD EPYC).", "PBEsol single point (42 atoms, 3×3×3 k-mesh, spin-polarised): 7 s on 4 vCPUs (AMD EPYC).", "PBEsol single point (42 atoms, 5×5×5 k-mesh): 6 s on 16 vCPUs (AMD EPYC).", "PBEsol relaxation (42 atoms, 3×3×3 k-mesh, 5 steps): 7 s on 16 vCPUs (AMD EPYC).", "PBEsol single point with band energies (42 atoms, 3×3×3 k-mesh, bands at 51 k-points): 13 s on 16 vCPUs (AMD EPYC).", "PBEsol single point with band energies, 2 runs (42 atoms, 3×3×3 k-mesh): 5 s (bands at 7 k-points) and 6 s (bands at 10 k-points) on 4 vCPUs (AMD EPYC).", "Together these used 9.6 vCPU-minutes."]}}